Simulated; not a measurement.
{"formula": "Co2B", "space_group": "I4/mcm", "property": "relaxed structure and ground state", "method": {"name": "r²SCAN", "program": "dft", "in_general": "The crystal is relaxed with density functional theory in a plane-wave PAW code, using r²SCAN, a meta-GGA functional, with spin. DFT starts from a learned potential's guess (PET-MAD or PET-OMat) where that lies near the starting structure, and from the starting structure too where the guess goes far. A few collinear magnetic orders are tried wherever a moment survives, and the relaxation keeps the starting symmetry unless such an order lowers it. All this is at 0 K, for perfectly ordered crystals, without zero-point energy, spin–orbit coupling, a Hubbard U or long-range dispersion forces.", "caveats": ["In our tests r²SCAN made most magnetic metals' net moments too large, a few by over half. A weak moment can be several times too large, and even a large one may not be real.", "r²SCAN puts the magnetic metals Cr, Fe and Co too low in energy beside many of their compounds, so one that has been made can seem unstable, most of all where that element is among its competing phases. In our tests, the formation energies of CoSb, Co₂P, Zr₂Co, HfCo₂, FeGe, FeSi and Cr₃Si lay about 0.1 to 0.2 eV per atom above measured ones, but those of Pt's alloys with Cr or Fe (CrPt₃, FePt, FePt₃ and Fe₃Pt) lay about as far below."]}, "notes": ["r²SCAN puts the magnetic metals Cr, Fe and Co too low in energy beside many of their compounds, so one that has been made can seem unstable, most of all where that element is among its competing phases. In our tests, the formation energies of CoSb, Co₂P, Zr₂Co, HfCo₂, FeGe, FeSi and Cr₃Si lay about 0.1 to 0.2 eV per atom above measured ones, but those of Pt's alloys with Cr or Fe (CrPt₃, FePt, FePt₃ and Fe₃Pt) lay about as far below.", "In our tests r²SCAN made most magnetic metals' net moments too large, a few by over half. A weak moment can be several times too large, and even a large one may not be real."], "values": {"volume_Å3_per_atom": 8.59, "density_g_per_cm3": 8.29, "formation_energy_eV_per_atom": -0.182, "cohesive_energy_eV_per_atom": 5.4, "band_gap_eV": 0.0, "magnetic_order": "ferromagnetic", "net_spin_moment_μB_per_formula_unit": 2.67, "largest_atomic_spin_moment_μB": 1.43}, "structure": {"cell": {"a": 4.92, "c": 4.26}, "sites": [["Co", "8h", 0.1689, 0.6689, 0], ["B", "4a", 0, 0, 0.25]], "relaxed_in": "r²SCAN", "starting_structure": "a measured one from the Crystallography Open Database", "before_relaxation": {"space_group": "I4/mcm", "cell": {"a": 5.016, "c": 4.22}, "sites": [["Co", "8h", 0.1663, 0.6663, 0], ["B", "4a", 0, 0, 0.25]]}}, "measured": ["Measured at an unlisted temperature: a = 5.016 Å and c = 4.220 Å (Anisotropy in single-crystal refractory compounds, Proceedings of an international symposium 1, 3, 1968; COD 1511063). The relaxed volume is 2.9% smaller. In the measured cell, the relaxed fractional coordinates put every atom within 0.02 Å of its measured place."], "notes_on_the_results": {"notes": ["Relaxed Co₂B: space group I4/mcm, 6 atoms in the primitive cell, 8.59 Å³ per atom, 8.29 g/cm³", "Neighbours: Co has 4 B at 2.12 Å and 11 Co at 2.35 to 2.70 Å. B has 8 Co at 2.12 Å and 2 B at 2.13 Å.", "Formation energy: −0.182 eV per atom, from ferromagnetic fcc Co (space group Fm-3m, lower in r²SCAN than its usual form) and α-rhombohedral B (space group R-3m).", "Cohesive energy: 5.40 eV per atom, from free atoms. The elements' own are Co 4.73, B 6.19. The calculated values leave out spin–orbit coupling.", "Magnetism: ferromagnetic, with a net moment of 2.67 μB per formula unit (μ₀M = 1.205 T). The moments within atomic spheres, whose radii are about 0.4 of each atom's shortest bond and so grow with it, are Co 1.43, B −0.07 μB.", "This is the lowest state found from ten collinear starts. On the structure relaxed from parallel spins, rougher runs with fewer k-points give the states these energies in meV per Co, by the share of Co–Co pairs that are opposed: parallel, 0; none at 2.35 Å, half at 2.41 Å, half at 2.59 Å and none at 2.70 Å, +70; none at 2.35 Å, half at 2.41 Å, none at 2.59 Å and half at 2.70 Å, +80; none at 2.35 Å, half at 2.41 Å, half at 2.59 Å and all at 2.70 Å (1.0 to 1.3 μB on Co), +100; all at 2.35 Å, none at 2.41 Å, half at 2.59 Å and half at 2.70 Å, +136. With each relaxed and with the full k-points, the best other state lies 46 meV per Co higher. The list leaves out further states, from +134 up.", "Band gap (r²SCAN): none, so it is a metal. The density of states at the Fermi level, averaged over about 0.1 eV, is 0.41 per eV per atom. Its spin polarisation is 46%, in favour of the minority spin."]}, "run_times": {"this_calculation": ["r²SCAN single point, 12 runs: from 4 s (6 atoms, 576 k-points, light settings) to 34 s (12 atoms, 864 k-points, spin-polarised) on 4 vCPUs, summing to 2.9 min.", "r²SCAN relaxation, 4 runs (spin-polarised): from 14 s (6 atoms, 9×9×9 k-mesh, 6 steps) to 48 s (24 atoms, 192 k-points, 7 steps) on 4 vCPUs (Intel Xeon 6975P-C), summing to 1.8 min.", "r²SCAN relaxation (12 atoms, 360 k-points, spin-polarised, 8 steps): 17 s on 16 vCPUs (Intel Xeon Platinum 8375C).", "r²SCAN single point (6 atoms, 576 k-points, spin-polarised, light settings): 3.1 min on 4 vCPUs (Intel Xeon 6975P-C).", "r²SCAN single point with band energies (6 atoms, 12×12×12 k-mesh, bands at 349 k-points, spin-polarised): 74 s on 4 vCPUs (AMD EPYC 7R43).", "Together these used 41 vCPU-minutes."]}}